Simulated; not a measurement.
{"formula": "K4P2Se6·4H2O", "space_group": "Cmce", "property": "band gap under pressure", "method": {"name": "r²SCAN, from cells of slightly less and more volume with the shape and atoms relaxed, at 0 K", "program": "dft", "known_error": "In our tests of r²SCAN on nine mostly stiff crystals without moments, the gap's dE/d ln V was on average 1.0 eV from the measured one and its dE/dP 7 meV per GPa, though a soft crystal's error per GPa can be many times that."}, "notes": ["The remaining notes are on the crystal's structure and ground state.", "The gap in r²SCAN is typically 20 to 30% too narrow, by our tests."], "values": {"gap_slope_with_pressure_meV_per_GPa": 79.9, "gap_slope_with_log_volume_eV": -1.57, "least_direct_gap_slope_with_log_volume_eV": -1.51, "hydrostatic_bulk_modulus_GPa": 19.7}, "structure": {"cell": {"a": 11.804, "b": 12.677, "c": 11.904}, "sites": [["K", "8e", 0.25, 0.1599, 0.25], ["K", "8f", 0, 0.0345, 0.6399], ["H", "16g", 0.1113, 0.1874, 0.477], ["H", "16g", 0.2059, 0.1059, 0.4966], ["P", "8f", 0, 0.0833, 0.9634], ["O", "16g", 0.1371, 0.1182, 0.452], ["Se", "8f", 0, 0.1892, 0.1089], ["Se", "16g", 0.1542, 0.0953, 0.8617]], "relaxed_in": "r²SCAN", "starting_structure": "a calculated one from the Materials Project"}, "ground_state": {"method": "r²SCAN", "program": "dft", "energy_above_hull_meV_per_atom": 0, "band_gap_eV": 2.38, "magnetic_order": "none"}, "notes_on_the_results": {"notes": ["With 2% less and more volume (steps of 0.02 in ln V), and the shape and atoms relaxed, the pressure changes by +0.41 and −0.37 GPa, which is a bulk modulus of 19.7 GPa. Each 1% of volume changes a by 0.20%, b by 0.43% and c by 0.37%.", "The r²SCAN gap changes by +32 meV when squeezed and by −31 meV when stretched, so dE/d ln V is −1.57 eV and dE/dP is 79.9 meV per GPa.", "The least direct gap changes by +31 meV when squeezed and by −30 meV when stretched, so its dE/d ln V is −1.51 eV and its dE/dP is 76.6 meV per GPa."]}, "run_times": {"this_property": ["r²SCAN relaxation in a fixed cell, 8 runs (48 atoms, 60 k-points): from 21 s (1 step) to 3.4 min (8 steps) on 16 vCPUs, summing to 9.3 min.", "r²SCAN single point with band energies, 3 runs (48 atoms, 16 k-points, bands at 13 k-points): 12 to 29 s each on 16 vCPUs, summing to 53 s.", "Together these used 2.7 vCPU-hours."]}}